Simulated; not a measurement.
{"formula": "TlNO2", "space_group": "P3_121", "property": "infrared spectrum", "method": {"name": "r²SCAN, from the harmonic vibrations at Γ and the Born charges", "program": "dft", "known_error": "In our tests of r²SCAN on 200 measured infrared and Raman lines of 41 crystals, half of the frequencies were within 1.6% and nine in ten within 7%, soft ones worst, but no intensity was compared with a measurement."}, "notes": ["By symmetry, the optical modes are 5A1, seen in Raman spectra alone; 6A2, seen in infrared spectra alone; and 11E, seen in both Raman and infrared spectra.", "Only a few kinds of bond are examined in naming a mode's motion, so it may also stretch others.", "The lines are at their harmonic, transverse frequencies. Stability away from Γ wasn't calculated. Intensities are areas, averaged over directions and for a mole of the formula as it's written. A relative one has the largest as 100, and is null where symmetry forbids the line. Brackets give the direction of the field that is absorbed. Only the main shares of the kinetic energy are given.", "The values leave out spin–orbit coupling.", "The remaining notes are on the crystal's structure and ground state.", "The gap in r²SCAN is typically 20 to 30% too narrow, by our tests."], "structure": {"cell": {"a": 5.564, "c": 7.343}, "sites": [["Tl", "3a", 0.2953, 0, "1/3"], ["N", "3b", 0.3103, 0, "5/6"], ["O", "6c", 0.123, 0.4933, 0.0475]], "relaxed_in": "r²SCAN", "starting_structure": "a calculated one from the Materials Project"}, "values": {"infrared_active_lines": 17, "strongest_line_cm-1": 1223, "its_intensity_km_per_mol": 1101, "total_intensity_km_per_mol": 1980, "highest_polar_longitudinal_frequency_cm-1": 1322, "lines": [{"frequency_cm-1": 22, "symmetry": "A2 (∥ c)", "relative_intensity": 0, "raman_active": false, "kinetic_energy": "Tl 94%"}, {"frequency_cm-1": 40, "symmetry": "E (⊥ c)", "relative_intensity": 0, "raman_active": true, "kinetic_energy": "Tl 97%"}, {"frequency_cm-1": 42, "symmetry": "E (⊥ c)", "relative_intensity": 0, "raman_active": true, "kinetic_energy": "Tl 96%"}, {"frequency_cm-1": 48, "symmetry": "A1", "relative_intensity": null, "raman_active": true, "kinetic_energy": "Tl 100%"}, {"frequency_cm-1": 59, "symmetry": "A2 (∥ c)", "relative_intensity": 9, "raman_active": false, "kinetic_energy": "O 56%, N 25%, Tl 19%", "motion": "shifts NO₂ groups"}, {"frequency_cm-1": 72, "symmetry": "E (⊥ c)", "relative_intensity": 14, "raman_active": true, "kinetic_energy": "O 55%, N 25%, Tl 21%", "motion": "shifts NO₂ groups"}, {"frequency_cm-1": 97, "symmetry": "E (⊥ c)", "relative_intensity": 3, "raman_active": true, "kinetic_energy": "O 94%", "motion": "turns NO₂ groups"}, {"frequency_cm-1": 100, "symmetry": "A2 (∥ c)", "relative_intensity": 0, "raman_active": false, "kinetic_energy": "O 92%", "motion": "turns NO₂ groups"}, {"frequency_cm-1": 105, "symmetry": "A1", "relative_intensity": null, "raman_active": true, "kinetic_energy": "O 77%, N 23%", "motion": "shifts NO₂ groups"}, {"frequency_cm-1": 113, "symmetry": "E (⊥ c)", "relative_intensity": 0, "raman_active": true, "kinetic_energy": "O 64%, N 35%", "motion": "shifts NO₂ groups"}, {"frequency_cm-1": 127, "symmetry": "E (⊥ c)", "relative_intensity": 0, "raman_active": true, "kinetic_energy": "O 72%, N 28%", "motion": "shifts NO₂ groups"}, {"frequency_cm-1": 136, "symmetry": "A1", "relative_intensity": null, "raman_active": true, "kinetic_energy": "O 94%", "motion": "turns NO₂ groups"}, {"frequency_cm-1": 146, "symmetry": "A2 (∥ c)", "relative_intensity": 0, "raman_active": false, "kinetic_energy": "O 79%, N 21%", "motion": "shifts NO₂ groups"}, {"frequency_cm-1": 160, "symmetry": "E (⊥ c)", "relative_intensity": 0, "raman_active": true, "kinetic_energy": "O 95%", "motion": "turns NO₂ groups"}, {"frequency_cm-1": 195, "symmetry": "A2 (∥ c)", "relative_intensity": 0, "raman_active": false, "kinetic_energy": "N 80%, O 19%", "motion": "turns NO₂ groups"}, {"frequency_cm-1": 216, "symmetry": "E (⊥ c)", "relative_intensity": 0, "raman_active": true, "kinetic_energy": "N 65%, O 35%", "motion": "turns NO₂ groups"}, {"frequency_cm-1": 824, "symmetry": "E (⊥ c)", "relative_intensity": 0, "raman_active": true, "kinetic_energy": "O 80%, N 20%", "motion": "bends NO₂ groups"}, {"frequency_cm-1": 824, "symmetry": "A1", "relative_intensity": null, "raman_active": true, "kinetic_energy": "O 80%, N 20%", "motion": "bends NO₂ groups"}, {"frequency_cm-1": 1223, "symmetry": "A2 (∥ c)", "relative_intensity": 100, "raman_active": false, "kinetic_energy": "N 63%, O 37%", "motion": "stretches N–O antisymmetrically"}, {"frequency_cm-1": 1245, "symmetry": "E (⊥ c)", "relative_intensity": 50, "raman_active": true, "kinetic_energy": "N 63%, O 37%", "motion": "stretches N–O antisymmetrically"}, {"frequency_cm-1": 1322, "symmetry": "E (⊥ c)", "relative_intensity": 0, "raman_active": true, "kinetic_energy": "N 51%, O 49%", "motion": "stretches N–O symmetrically"}, {"frequency_cm-1": 1326, "symmetry": "A1", "relative_intensity": null, "raman_active": true, "kinetic_energy": "N 51%, O 49%", "motion": "stretches N–O symmetrically"}]}, "ground_state": {"method": "r²SCAN", "program": "dft", "energy_above_hull_meV_per_atom": 143, "magnetic_order": "none"}, "notes_on_the_results": {"notes": ["The Born charges, as means over directions and each element's atoms, are 1.88 for Tl, 0.97 for N and −1.43 for O. A line's dipole needn't follow from the mean Born charges, since their principal values run from −0.49 to 3.40 for N and from −2.68 to −0.65 for O."]}, "run_times": {"this_property": ["r²SCAN DFPT Γ-point phonons, permittivity and Born charges with their ground state (12 atoms, 100 k-points, further k-points of its own for the field's response): 35 s on 16 vCPUs (AMD EPYC)."]}}